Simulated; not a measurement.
{"formula": "Na6Fe2(CO3)4(SO4)", "space_group": "Fddd", "property": "orbital make-up of the electronic states", "method": {"name": "r²SCAN+U (U = 2.5 eV on Fe), with Löwdin's projections of the states", "program": "our DFT code", "known_error": "In our tests on eleven compounds of Cr to Ni, VASP's U, which acts on other orbitals than our DFT code's, gave the d states 1 to 9 points more of the valence edge, in one made the lowest empty state another band's, and moved the d states' centre up by up to 0.4 eV and the anion's p down by up to 0.6 in the five where those were compared, while another choice of orbitals often changes a share by 10 to 60% of itself."}, "notes": ["Our DFT code projects the states on free atoms' orbitals, made orthogonal by Löwdin's method, and our own script averages over energy, so counts and shares are approximate.", "A shell's centre is the mean energy of the middle 80% of its filled states, over all its element's atoms, and its marks are the means around their 10% and 90% points. Its count includes its share of the bonds, so a formally empty shell has one too.", "What a shell has below the lowest energy that is counted, as in the 2s bands of N, O and F, is left out, so its count can be short.", "Energies are from the valence-band top, and states are counted down to −12 eV. A shell may have gaps between its marks, so its centre is a mean and needn't be a level. Weight in a distant band can pull a mark far out, and the centre too.", "The U lowers the filled states of the shell that it acts on and raises the empty ones, so these figures depend on its size.", "The shares of the highest filled and the lowest empty state are means over any states that are degenerate with them. Those within 0.3 eV can differ, since a flatter band nearby can outweigh that state.", "The rest of the states lies in shells that aren't named, such as most elements' outer s, or in no orbital, as between the atoms. Most metals' empty p shells aren't projected on, so their neighbours' counts and shares take in part of that weight.", "The remaining notes are on the crystal's structure and ground state.", "In our tests on oxides, the gap in r²SCAN with a U missed measured ones by 0.5 eV on average, and was about as often too wide as too narrow.", "r²SCAN+U can choose the wrong magnetic order, or give one to a crystal that really has none.", "With a U, an order of the d orbitals can distort a crystal far more than it really does."], "caution": "The crystal's structure or ground state is in some doubt; see the notes after the results.", "values": {"filled_shells": {"Fe 3d": {"electrons_per_atom": 6.2, "centre_eV": -3.22, "lower_mark_eV": -5.9, "upper_mark_eV": -0.3}, "C 2p": {"electrons_per_atom": 1.4, "centre_eV": -7.41, "lower_mark_eV": -8.0, "upper_mark_eV": -6.4}, "S 3p": {"electrons_per_atom": 1.2, "centre_eV": -7.71, "lower_mark_eV": -7.9, "upper_mark_eV": -6.6}, "O 2p": {"electrons_per_atom": 4.9, "centre_eV": -4.53, "lower_mark_eV": -8.4, "upper_mark_eV": -1.9}}, "shares_within_0.3_eV_of_the_valence_band_top_percent": {"Fe 3d": 91, "O 2p": 8, "the rest": 1}, "shares_within_0.3_eV_of_the_conduction_band_bottom_percent": {"Fe 3d": 91, "O 2p": 4, "C 2p": 2, "the rest": 3}, "shares_of_the_highest_filled_state_percent": {"Fe 3d": 89, "O 2p": 10, "the rest": 1}, "shares_of_the_lowest_empty_state_percent": {"Fe 3d": 87, "C 2p": 5, "O 2p": 3, "the rest": 4}}, "structure": {"origin_choice": 2, "cell": {"a": 13.797, "b": 13.896, "c": 13.998}, "sites": [["Na", "16e", 0.4087, 0.125, 0.125], ["Na", "16f", 0.125, 0.4093, 0.125], ["Na", "16g", 0.125, 0.125, 0.4106], ["Fe", "16c", 0, 0, 0], ["C", "32h", 0.0309, 0.0302, 0.221], ["S", "8b", 0.125, 0.125, 0.625], ["O", "32h", 0.0188, 0.0991, 0.2811], ["O", "32h", 0.0292, 0.2679, 0.4022], ["O", "32h", 0.0628, 0.0633, 0.5637], ["O", "32h", 0.1022, 0.2792, 0.018]], "relaxed_in": "r²SCAN+U (U = 2.5 eV on Fe)", "starting_structure": "a calculated one from the Materials Project"}, "ground_state": {"method": "r²SCAN+U", "program": "our DFT code", "energy_above_hull_meV_per_atom": 0, "magnetic_order": "antiferromagnetic"}, "notes_on_the_results": {"notes": ["The remaining notes are on the crystal's structure and ground state.", "The crystal's relaxation began in space group Fd-3 with 58 atoms in the primitive cell, and didn't keep that symmetry.", "The electrons with a U may settle in several states, and this is the lowest that a search found in this cell."]}, "run_times": {"this_property": ["Our DFT code, r²SCAN+U single point with density of states (58 atoms, 4×4×4 k-mesh, 8×8×8 k-mesh for the density of states, spin-polarised): 10 min on 16 vCPUs (AMD EPYC)."]}}